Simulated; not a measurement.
{"material": "amorphous SiO₂/largely crystalline HfO₂ with an oxide layer of Ag", "family": "dipole layers between amorphous silica and largely crystalline hafnia", "design": {"dopant": "Ag", "codopant": null, "share": 50}, "added_cations_1e14_per_cm2": {"Ag": 7.26}, "method": "Learned potentials made this structure. NEP89 quenched the two films, and PET-MAD relaxed them, and then, with every mass set to 25 u, melted the middle of the stack at 5000 K, held it at 3200 K for 4.5 ps, cooled it to 1400 K in 9 ps and then to 100 K, and relaxed it. r²SCAN at 500 eV (PAW, Γ point, dipole correction) then relaxed it for up to 12 steps, towards 0.12 eV/Å. Atoms tagged 0 stayed where the potentials put them, and those tagged 2 moved as one body. The undoped stacks' and crystalline oxides' values were calculated beforehand in the DFT code, with the same PAW files. A threshold shift is the vacuum step of a blank, which is the same stack with a layer of HfO₂, less this stack's.", "check_against_measurements": "This method missed its check: for six elements, differences between mean shifts were 0.32 V off, where 0.25 was allowed and predicting no change gives 0.44. That supports a large change's direction, and not its size. The other quantities are unchecked. No measured shift was compared for Ag.", "limits": "There is no silicon channel, gate metal or fixed charge, and the layer was put at the interface by hand. The potentials have no explicit long-range electrostatics. PET-MAD's energies favour large dipoles more than r²SCAN's do, so it probably exaggerates differences between layers. The slab's free faces can set its gap. The melt's height is fixed by an assumed volume for each oxide, which the added thickness mostly repeats.", "note": "This is one small glass. Its step scatters from glass to glass by 0.6 to 1.2 V, depending on the layer, so only the mean of many is a prediction. A state's shares are as the DFT code divides it among the atoms, and another division would give other shares.", "zero_of_the_shifts": "The blank only adds HfO₂ to HfO₂, which should shift nothing, yet its vacuum step lies 0.26 ± 0.05 V from that of the stack with no layer, for an unknown cause. So the zero of these shifts is unsure by about that much, and those from the blank were mostly more negative than the measured ones.", "threshold_shift_of_all_cells_V": {"mean": -0.943, "standard_error": 0.082, "cells": 121, "mean_from_the_stack_with_no_layer": -0.669}, "r2SCAN": {"vacuum_step_hafnia_less_silica_eV": -1.202, "slab_gap_eV": 2.07, "highest_filled_state_shares": {"O": 0.44, "Si": 0.01, "Hf": 0.02, "Ag": 0.53}, "lowest_empty_state_shares": {"O": 0.39, "Si": 0.02, "Hf": 0.04, "Ag": 0.55}, "threshold_shift_V": -0.213, "largest_force_left_eV_per_angstrom": 0.386, "dopants": {"Ag": {"effective_coordination_number": 3.06, "oxygen_bond_angstrom": 2.293, "share_of_its_oxygens_on_Si": 0.48, "share_of_its_oxygens_on_Hf": 0.65}}, "Si_O_Si_bridges": 46, "oxygens_on_one_Si": 5, "O_O_bonds": 0}, "structure_from_the_learned_potentials": {"cell_angstrom": [10.5, 10.5, 28.0], "elements": "O O O O O Si Si O Si Si Si O Si Si O O O Si O Si Si O O Si Si Si O O O O O Si O O O O O O O O Si O O O Si O O O O O O O O Si O O O Si Si O Si Si Si O Si O Si O O O O O Hf O O O Hf O Hf O O O O O O O Hf O O O Hf Hf O O O O Hf O O O O O O Hf Hf O Hf O Hf O O Hf O O Hf Hf O O Hf O Hf O Hf O Hf O Hf O O Hf O Hf O O Hf O O O O O O O Hf Hf Ag Ag O O Ag O Ag Ag Ag O Ag Ag", "tags": "101011000000111100101101001100010011001110100001010111001011010010110110211222221212112212212221212111111112222111222112211211122212121221211211111111111111", "positions_angstrom": [[1.224, 9.255, 11.244], [6.463, 9.793, 5.087], [9.865, 7.415, 10.497], [7.145, 3.904, 5.468], [5.68, 5.775, 12.174], [9.298, 0.794, 8.834], [5.062, 9.721, 5.925], [4.737, 3.018, 6.011], [2.286, 0.317, 6.005], [1.471, 7.931, 7.274], [6.609, 5.971, 8.36], [3.157, 4.156, 7.741], [1.731, 4.254, 11.892], [9.789, 5.913, 11.07], [1.175, 8.262, 8.82], [3.238, 4.811, 12.379], [5.326, 6.929, 7.986], [5.747, 4.28, 6.203], [0.623, 5.487, 11.874], [3.699, 2.698, 7.201], [0.27, 8.747, 10.076], [4.652, 4.066, 10.26], [3.79, 0.089, 5.369], [4.732, 4.483, 11.827], [8.681, 3.822, 6.036], [6.807, 9.943, 8.355], [9.756, 9.959, 9.624], [6.951, 8.034, 11.884], [4.597, 8.189, 5.816], [6.177, 4.528, 7.754], [0.676, 4.201, 8.38], [4.967, 2.482, 9.892], [8.748, 3.639, 7.656], [8.982, 10.395, 5.148], [8.427, 5.922, 12.087], [6.877, 6.109, 9.933], [1.889, 9.407, 6.717], [8.011, 6.479, 7.64], [9.764, 2.175, 9.568], [7.674, 0.763, 8.727], [2.146, 4.54, 9.037], [4.516, 2.015, 8.42], [5.456, 3.257, 12.689], [9.978, 0.842, 7.364], [9.97, 1.032, 5.748], [5.452, 10.163, 7.464], [8.366, 7.775, 5.325], [1.96, 3.516, 10.43], [2.732, 6.909, 7.022], [4.215, 1.524, 11.045], [0.962, 0.732, 5.141], [4.903, 1.022, 13.497], [6.399, 2.26, 10.615], [4.164, 10.043, 13.56], [9.45, 2.54, 5.389], [2.49, 1.681, 6.878], [6.668, 0.267, 11.99], [7.912, 9.303, 5.666], [6.141, 9.369, 11.405], [6.255, 9.304, 9.769], [9.066, 6.73, 6.38], [6.982, 6.474, 11.481], [4.341, 6.862, 6.676], [4.889, 5.607, 5.771], [5.618, 1.604, 12.04], [9.337, 5.275, 5.698], [9.765, 3.676, 8.916], [4.659, 9.193, 12.176], [0.046, 7.358, 6.71], [2.45, 5.93, 9.665], [9.331, 4.759, 10.041], [7.828, 9.237, 7.3], [9.663, 9.282, 21.373], [6.578, 3.596, 17.997], [3.884, 0.6, 17.061], [0.276, 0.532, 21.093], [6.994, 7.531, 22.464], [5.843, 2.282, 22.903], [4.404, 2.28, 21.383], [3.035, 9.273, 22.845], [9.114, 2.198, 19.132], [0.591, 5.782, 22.909], [0.936, 1.637, 15.393], [5.844, 5.785, 22.903], [4.261, 3.995, 16.762], [9.573, 5.772, 19.236], [6.995, 4.032, 22.469], [3.034, 5.776, 22.857], [4.431, 9.285, 14.956], [0.276, 4.03, 21.096], [9.66, 2.282, 21.376], [3.367, 7.514, 18.811], [2.998, 0.53, 20.898], [5.524, 4.03, 21.087], [3.035, 2.272, 22.862], [2.584, 10.383, 13.433], [9.662, 5.782, 21.372], [4.096, 2.134, 19.282], [0.591, 2.279, 22.913], [1.186, 3.25, 13.018], [6.843, 9.45, 15.609], [6.25, 0.756, 17.895], [9.65, 9.802, 14.218], [2.806, 0.419, 18.805], [0.87, 8.09, 17.067], [4.733, 7.539, 17.252], [8.745, 9.516, 15.909], [5.525, 7.528, 21.078], [4.406, 5.778, 21.382], [3.001, 7.518, 20.897], [8.282, 2.286, 22.841], [5.36, 9.51, 16.939], [4.325, 9.364, 19.21], [8.667, 0.747, 16.97], [1.743, 7.527, 22.482], [1.742, 4.027, 22.489], [8.251, 4.032, 20.884], [1.417, 1.797, 18.425], [8.421, 7.523, 18.768], [8.251, 0.536, 20.884], [6.992, 0.532, 22.466], [6.392, 5.658, 15.634], [8.465, 4.135, 18.594], [8.282, 9.282, 22.834], [5.018, 2.328, 17.628], [9.614, 3.665, 16.947], [7.968, 0.323, 18.831], [2.999, 4.02, 20.905], [0.592, 9.28, 22.91], [4.408, 9.278, 21.375], [7.085, 8.955, 18.219], [1.744, 0.528, 22.484], [9.392, 9.341, 19.263], [0.279, 7.532, 21.088], [5.519, 5.53, 17.422], [5.844, 9.282, 22.896], [8.283, 5.786, 22.836], [1.933, 9.104, 18.462], [8.253, 7.53, 20.881], [7.232, 5.966, 18.366], [1.878, 6.549, 17.872], [5.522, 0.532, 21.081], [10.46, 1.777, 17.121], [1.025, 10.165, 14.683], [8.002, 5.496, 14.281], [10.405, 3.772, 14.757], [4.377, 5.801, 19.217], [0.291, 10.083, 16.663], [5.067, 3.832, 14.759], [1.555, 8.329, 15.3], [2.854, 7.651, 10.946], [5.727, 7.45, 14.512], [1.904, 4.4, 18.85], [9.344, 7.764, 16.888], [1.895, 0.899, 11.144], [2.891, 2.309, 14.217]]}, "structure_after_r2SCAN": {"cell_angstrom": [10.5, 10.5, 28.0], "elements": "O O O O O Si Si O Si Si Si O Si Si O O O Si O Si Si O O Si Si Si O O O O O Si O O O O O O O O Si O O O Si O O O O O O O O Si O O O Si Si O Si Si Si O Si O Si O O O O O Hf O O O Hf O Hf O O O O O O O Hf O O O Hf Hf O O O O Hf O O O O O O Hf Hf O Hf O Hf O O Hf O O Hf Hf O O Hf O Hf O Hf O Hf O Hf O O Hf O Hf O O Hf O O O O O O O Hf Hf Ag Ag O O Ag O Ag Ag Ag O Ag Ag", "tags": "101011000000111100101101001100010011001110100001010111001011010010110110211222221212112212212221212111111112222111222112211211122212121221211211111111111111", "positions_angstrom": [[0.927, 9.075, 11.422], [6.463, 9.793, 5.087], [9.77, 7.307, 10.352], [7.145, 3.904, 5.468], [5.8, 5.504, 12.166], [9.297, 0.769, 8.829], [5.062, 9.721, 5.925], [4.737, 3.018, 6.011], [2.286, 0.317, 6.005], [1.471, 7.931, 7.274], [6.609, 5.971, 8.36], [3.157, 4.156, 7.741], [1.767, 4.298, 11.85], [9.783, 5.846, 11.048], [1.202, 8.294, 8.857], [3.296, 4.764, 12.36], [5.326, 6.929, 7.986], [5.747, 4.28, 6.203], [0.685, 5.535, 11.777], [3.699, 2.698, 7.201], [0.167, 8.643, 10.066], [4.667, 3.945, 10.257], [3.79, 0.089, 5.369], [4.765, 4.296, 11.831], [8.681, 3.822, 6.036], [6.807, 9.943, 8.355], [9.759, 9.927, 9.611], [6.956, 7.864, 11.841], [4.597, 8.189, 5.816], [6.177, 4.528, 7.754], [0.676, 4.201, 8.38], [4.962, 2.372, 9.898], [8.748, 3.639, 7.656], [8.982, 10.395, 5.148], [8.477, 5.809, 12.092], [6.88, 6.013, 9.927], [1.889, 9.407, 6.717], [8.011, 6.479, 7.64], [9.793, 2.135, 9.557], [7.671, 0.759, 8.731], [2.149, 4.537, 9.021], [4.516, 2.015, 8.42], [5.33, 2.968, 12.638], [9.978, 0.842, 7.364], [9.97, 1.032, 5.748], [5.452, 10.163, 7.464], [8.366, 7.775, 5.325], [2.004, 3.547, 10.403], [2.732, 6.909, 7.022], [4.188, 1.316, 10.951], [0.962, 0.732, 5.141], [4.89, 0.647, 13.406], [6.374, 2.083, 10.613], [4.206, 9.638, 13.382], [9.45, 2.54, 5.389], [2.49, 1.681, 6.878], [6.684, 0.065, 11.918], [7.912, 9.303, 5.666], [6.198, 9.172, 11.3], [6.331, 9.16, 9.685], [9.066, 6.73, 6.38], [7.04, 6.311, 11.489], [4.341, 6.862, 6.676], [4.889, 5.607, 5.771], [5.575, 1.349, 11.989], [9.337, 5.275, 5.698], [9.776, 3.634, 8.907], [4.639, 8.986, 11.861], [0.046, 7.358, 6.71], [2.436, 5.96, 9.595], [9.326, 4.663, 10.058], [7.828, 9.237, 7.3], [9.642, 8.184, 20.813], [6.574, 2.55, 17.418], [3.921, -0.418, 16.577], [0.254, -0.566, 20.533], [6.973, 6.434, 21.904], [5.822, 1.184, 22.343], [4.382, 1.182, 20.824], [3.014, 8.176, 22.286], [9.072, 1.105, 18.592], [0.57, 4.685, 22.349], [0.365, 0.545, 14.353], [5.822, 4.688, 22.343], [4.053, 2.968, 16.597], [9.597, 4.663, 18.688], [6.974, 2.935, 21.909], [3.012, 4.679, 22.297], [4.573, 8.659, 14.577], [0.255, 2.933, 20.536], [9.639, 1.185, 20.816], [3.246, 6.45, 18.223], [2.976, -0.567, 20.338], [5.502, 2.932, 20.527], [3.013, 1.175, 22.302], [2.637, 9.91, 13.303], [9.64, 4.685, 20.812], [4.066, 1.041, 18.749], [0.57, 1.182, 22.353], [1.156, 3.3, 12.938], [6.829, 7.943, 15.252], [6.289, -0.302, 17.428], [9.362, 8.451, 13.491], [2.758, -0.634, 18.205], [0.985, 7.07, 16.146], [4.672, 6.494, 16.762], [8.694, 8.331, 15.277], [5.503, 6.431, 20.518], [4.385, 4.68, 20.823], [2.98, 6.42, 20.337], [8.261, 1.188, 22.281], [5.415, 8.435, 16.576], [4.258, 8.278, 18.658], [8.638, -0.42, 16.356], [1.722, 6.43, 21.922], [1.72, 2.929, 21.929], [8.23, 2.934, 20.324], [1.358, 0.6, 17.532], [8.531, 6.431, 18.198], [8.23, -0.562, 20.324], [6.97, -0.565, 21.906], [6.107, 4.707, 15.15], [8.457, 3.034, 18.071], [8.261, 8.185, 22.274], [5.013, 1.247, 17.116], [9.549, 2.574, 16.406], [8.038, -0.773, 18.284], [2.977, 2.922, 20.345], [0.571, 8.182, 22.35], [4.387, 8.181, 20.815], [7.111, 7.86, 17.832], [1.722, -0.57, 21.924], [9.467, 8.246, 18.701], [0.258, 6.435, 20.528], [5.519, 4.467, 17.006], [5.822, 8.184, 22.336], [8.262, 4.688, 22.276], [1.951, 8.07, 17.63], [8.232, 6.432, 20.321], [7.272, 4.909, 17.841], [1.879, 5.529, 17.089], [5.5, -0.566, 20.522], [10.373, 0.629, 16.232], [0.777, 9.051, 13.624], [8.056, 4.988, 14.32], [10.393, 3.312, 14.614], [4.308, 4.78, 18.705], [0.271, 8.98, 15.742], [4.424, 3.121, 14.565], [1.56, 7.302, 14.304], [3.26, 7.533, 10.711], [4.794, 6.431, 14.215], [2.067, 3.27, 18.137], [9.45, 6.648, 16.276], [2.029, 0.622, 11.088], [2.325, 1.651, 13.807]]}, "run_times": ["melt and quench of 2 cells with the learned potential PET-MAD, 64 runs (156 atoms): 2,082 to 5,046 s each on 4 vCPUs (AMD EPYC, Intel Xeon).", "r²SCAN relaxation, 124 runs (156 atoms): 103 to 966 s each on 16 vCPUs (AMD EPYC, Intel Xeon).", "HSE06 single point, 4 runs (156 atoms): 426 to 676 s each on 16 vCPUs (AMD EPYC, Intel Xeon)."]}